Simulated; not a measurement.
{"formula": "Ta6Rh5Ir", "space_group": "Immm", "property": "Bader charges", "method": {"name": "r²SCAN, with Bader's analysis of the density", "program": "our DFT code", "known_error": "In our tests on over 100 crystals, our DFT code's and VASP's mean charges of an element differed by 0.01 e in the median, and by about 0.3 e at most, in perchlorates, where our DFT code's match a calculation with all the electrons."}, "notes": ["Sites are numbered by element in the order of the structure's list, and are given only where an element's atoms differ by 0.05 e or more.", "A Bader charge is not an oxidation state: in a salt it's usually smaller, and in an alloy it also counts how the atoms share the space.", "Our own script averages the atoms' charges, and gives any maximum of the density on a bond between two like atoms of a non-metal or metalloid to those atoms.", "Electrons between the atoms, as in an electride, count as an atom's unless the density has a maximum there.", "The values leave out spin–orbit coupling."], "structure": {"cell": {"a": 4.041, "b": 7.663, "c": 12.125}, "sites": [["Ta", "4g", 0, 0.2503, 0], ["Ta", "8l", 0, 0.25, 0.3335], ["Rh", "2b", 0, 0.5, 0.5], ["Rh", "4i", 0, 0, 0.1665], ["Rh", "4j", 0.5, 0, 0.3323], ["Ir", "2c", 0.5, 0.5, 0]], "relaxed_in": "r²SCAN", "starting_structure": "a calculated one from the Alexandria database"}, "values": {"mean_charges_e": {"Ta": 1.12, "Rh": -1.05, "Ir": -1.48}, "charges_of_unlike_sites_e": {"Rh1": -1.06, "Rh2": -1.08, "Rh3": -1.01}, "mean_basin_volumes_Å3": {"Ta": 13.6, "Rh": 17.3, "Ir": 19.6}}, "ground_state": {"method": "r²SCAN", "program": "our DFT code", "energy_above_hull_meV_per_atom": 54, "magnetic_order": "none"}, "run_times": {"this_property": ["Our DFT code, r²SCAN single point with Bader charges (12 atoms, 540 k-points): 16 s on 16 vCPUs (Intel Xeon)."]}}